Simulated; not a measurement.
{"formula": "Y3Ag2Ga", "space_group": "P-3m1", "property": "electric field gradients and quadrupole couplings", "method": {"name": "r²SCAN", "program": "dft", "known_error": "In our tests on 74 crystals, 83 quadrupole couplings of various elements lay typically 10% from the measured ones, and within 25% four times in five, though small ones can be far off."}, "notes": ["The gradients are for atoms at rest. Vzz is the tensor's principal value of largest size. A coupling is the size of eQVzz/h, for the isotope's tabulated quadrupole moment Q (Stone, IAEA, INDC(NDS)-0833, 2021). A site's number counts its element's sites in the structure's order."], "caution": "Some of these results are doubtful; see the notes after them.", "structure": {"cell": {"a": 5.105, "c": 6.266}, "sites": [["Y", "1a", 0, 0, 0], ["Y", "2d", "1/3", "2/3", 0.3368], ["Ag", "2d", "1/3", "2/3", 0.8363], ["Ga", "1b", 0, 0, 0.5]], "relaxed_in": "r²SCAN", "starting_structure": "a calculated one from the Alexandria database"}, "values": {"sites": {"Y1": {"Vzz_1e21_V_per_m2": -1.05, "asymmetry": 0.0}, "Y2": {"Vzz_1e21_V_per_m2": 0.33, "asymmetry": 0.0}, "Ag": {"Vzz_1e21_V_per_m2": null}, "Ga": {"Vzz_1e21_V_per_m2": -0.71, "asymmetry": 0.0, "Vzz_axis": "along c (towards a neighbouring Y)", "isotope": "69Ga", "quadrupole_coupling_size_MHz": 2.92, "highest_NQR_line_MHz": 1.46}}}, "ground_state": {"method": "r²SCAN", "program": "dft", "energy_above_hull_meV_per_atom": 23, "magnetic_order": "none"}, "notes_on_the_results": {"notes": ["In 10²¹ V/m², Vzz comes out as −0.27 (asymmetry 0.00) at Ag. That isn't given as a value, since it changes much with the k-points.", "By Löwdin's projections, Ga's p orbital along the axis of Vzz holds 0.96 electrons, and the two across it 0.94 each on average. These counts move charge from anions to cations, so they compare only between sites with like neighbours, and to about 0.03 electron. In our tests an imbalance of under 0.2 electron followed the gradient poorly.", "At Y1 and Y2, a coarser mesh of k-points may change the gradient by up to a quarter, or by 0.04 × 10²¹ V/m² where it is small."]}, "run_times": {"this_property": ["r²SCAN single point with electric field gradients (6 atoms, 3,328 k-points): 9 s on 16 vCPUs (AMD EPYC).", "r²SCAN single point with electric field gradients (6 atoms, 1,690 k-points): 24 s on 4 vCPUs (AMD EPYC).", "r²SCAN single point (6 atoms, 800 k-points): 20 s on 4 vCPUs (AMD EPYC).", "Together these used 5.3 vCPU-minutes."]}}